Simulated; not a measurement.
{"formula": "BaGd2PdO5", "space_group": "P4/mbm", "property": "Raman spectrum", "method": {"name": "harmonic modes at Γ, from force constants by displacements in r²SCAN, and Raman tensors by perturbation theory in PBEsol, with Placzek's formula for a powder's areas at 532 nm and 300 K, off resonance", "program": "The DFT code, with our own scripts for the modes, their symmetries and their areas", "known_error": "In our tests on 11 magnets with a gap, ten of them with a U, half of 62 measured Raman lines were met within 1.2%, and nine in ten within 3.8%."}, "notes": ["Strongest means of largest area. Widths aren't calculated, and a narrow line may stand taller.", "At third order the DFT code takes a magnet only in a GGA without a U, whose gap is usually far too narrow, and the response may then be several times too large. So the lines' areas, the permittivity and any longitudinal frequency are unsettled, and nothing that rests on them counts as a value.", "Only a few kinds of bond are examined in naming a mode's motion, so it may also stretch others.", "Scattering by magnons is left out.", "The remaining notes are on the crystal's structure and ground state.", "The gap in r²SCAN is typically 20 to 30% too narrow, by our tests.", "r²SCAN can choose the wrong magnetic order, or give one to a crystal that really has none."], "caution": "Some of these results are doubtful; see the notes after them.", "values": {"lines_allowed_by_symmetry": 12, "strongest_line_cm-1": null, "strongest_line_percent_of_area": null, "strongest_line_efficiency_1e-9_per_cm_per_sr": null, "total_efficiency_1e-9_per_cm_per_sr": null, "lines": [{"frequency_cm-1": 71, "symmetry": "B1g", "area_percent_of_strongest": null, "kinetic_energy_and_motion": "Gd 100%"}, {"frequency_cm-1": 111, "symmetry": "Eg", "area_percent_of_strongest": null, "kinetic_energy_and_motion": "Gd 84%, O 16%"}, {"frequency_cm-1": 149, "symmetry": "A1g", "area_percent_of_strongest": null, "kinetic_energy_and_motion": "Gd 100%"}, {"frequency_cm-1": 160, "symmetry": "Eg", "area_percent_of_strongest": null, "kinetic_energy_and_motion": "O 84%, Gd 16%; turns PdO₄ groups"}, {"frequency_cm-1": 223, "symmetry": "B2g", "area_percent_of_strongest": null, "kinetic_energy_and_motion": "Gd 98%"}, {"frequency_cm-1": 226, "symmetry": "B1g", "area_percent_of_strongest": null, "kinetic_energy_and_motion": "O 100%; turns PdO₄ groups"}, {"frequency_cm-1": 248, "symmetry": "Eg", "area_percent_of_strongest": null, "kinetic_energy_and_motion": "O 100%; turns PdO₄ groups"}, {"frequency_cm-1": 377, "symmetry": "A1g", "area_percent_of_strongest": null, "kinetic_energy_and_motion": "O 100%; bends PdO₄ groups"}, {"frequency_cm-1": 387, "symmetry": "B2g", "area_percent_of_strongest": null, "kinetic_energy_and_motion": "O 99%; bends PdO₄ groups"}, {"frequency_cm-1": 604, "symmetry": "Eg", "area_percent_of_strongest": null, "kinetic_energy_and_motion": "O 100%; stretches Pd–O antisymmetrically"}, {"frequency_cm-1": 685, "symmetry": "A1g", "area_percent_of_strongest": null, "kinetic_energy_and_motion": "O 100%; stretches Pd–O symmetrically"}, {"frequency_cm-1": 697, "symmetry": "B2g", "area_percent_of_strongest": null, "kinetic_energy_and_motion": "O 99%; stretches Pd–O symmetrically"}], "optical_modes_by_where_symmetry_allows_them": {"Raman": "3A1g + 2B1g + 3B2g + 4Eg", "infrared": "5A2u + 10Eu", "neither Raman nor infrared": "3A1u + 2A2g + 4B1u + B2u"}, "mean_electronic_permittivity_in_PBEsol": null}, "structure": {"cell": {"a": 6.608, "c": 5.882}, "sites": [["Ba", "2a", 0, 0, 0], ["Gd", "4h", 0.1736, 0.6736, 0.5], ["Pd", "2d", 0, 0.5, 0], ["O", "2b", 0, 0, 0.5], ["O", "8k", 0.3586, 0.8586, 0.2548]], "relaxed_in": "r²SCAN", "starting_structure": "a measured one from the Crystallography Open Database"}, "ground_state": {"method": "r²SCAN", "program": "dft", "energy_above_hull_meV_per_atom": 0, "magnetic_order": "antiferromagnetic"}, "notes_on_the_results": {"notes": ["By the unsettled areas, the line of largest area, at 685 cm⁻¹ and of symmetry A1g, has an efficiency of 336 × 10⁻⁹ per cm and steradian, and 31% of the area of all the lines. Together, they have 1089 × 10⁻⁹ per cm and steradian.", "The line at 160 cm⁻¹ is 94% as strong as the strongest, so a small error could make them change places.", "In the vibration at 685 cm⁻¹, with the largest move of an atom taken as 0.1 Å, the first-order changes of length include +0.10 Å for Pd–O (2.00 Å long), −0.10 to 0.00 Å for Gd–O (2.25 to 2.54 Å long, and changing most at 2.25) and 0.00 to +0.02 Å for Ba–O (2.94 to 2.96 Å long).", "For the three strongest lines by the unsettled areas, the sites with at least 15% of the kinetic energy are: O2 (100%) in the A1g line at 685 cm⁻¹; O2 (84%) and Gd (16%) in the Eg line at 160 cm⁻¹; O2 (99%) in the B2g line at 697 cm⁻¹. An element's sites are numbered in the structure's order.", "With a least direct gap of only 2.17 eV in PBEsol, the Raman strengths are rough, and in our test a gap of 1.2 eV gave ZnO the wrong strongest line. They grow fast as a gap narrows, so any error in the gap shows in them, and a laser of 2.33 eV that is near the real gap, or above it, gives other strengths, by resonance.", "A separate calculation of its harmonic spectrum, by frozen waves, found no imaginary mode at its own wavevectors."]}, "run_times": {"this_property": ["r²SCAN finite-difference Γ-point phonons with their ground state (18 atoms, 54 k-points, spin-polarised): 4.0 min on 16 vCPUs (AMD EPYC).", "PBEsol single point, 2 runs (18 atoms, spin-polarised): 11 s (36 k-points) and 56 s (144 k-points) on 4 vCPUs.", "PBEsol DFPT Raman tensors and χ⁽²⁾ with their ground state (18 atoms, 4×4×4 k-mesh, 6×6×6 k-mesh for the field's response in a reduced basis, spin-polarised): 46 min on 16 vCPUs (Intel Xeon).", "PBEsol single point with band energies, 3 runs (18 atoms, 144 k-points, spin-polarised): from 27 s (bands at 62 k-points) to 67 s (bands at 67 k-points) on 16 vCPUs, summing to 2.1 min.", "Together these used 14 vCPU-hours."]}}